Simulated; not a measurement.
{"formula": "Bi2Te3", "space_group": "R-3m", "property": "surface energy and band edges", "of": {"face": "(0 1 -1 11)", "termination": "Te (out of BiTe), with Bi (out of BiTe) at 0.61 Å and Te at 1.47 Å beneath it as cut"}, "method": {"name": "r²SCAN+rVV10 on a slab, with HSE06 for the band edges that are marked so", "program": "dft", "known_error": "In our tests on ten faces, ionisation energies were on average 0.4 eV off in HSE06 and 0.8 in r²SCAN, and up to 1.1 and 1.7 too low (MgO), and seven faces' affinities 0.3 and 0.4 eV off on average, and up to 0.9 and 1.2; the surface energy is untested."}, "notes": ["The band edges are the crystal's own, and leave out the face's states in the gap.", "Layers, chains or molecules can stay where the learned potential left them, with forces under the limit, so the outer atoms' moves are unsure.", "The cut isn't flat, but goes round some atoms.", "The cut breaks 5.2 Bi–Te (3.06 to 3.26 Å) bonds per nm², for the two new faces together.", "The slab is bare and stoichiometric. A learned potential (PET-OMat) chose its cut and starting positions, from which r²SCAN+rVV10 relaxed it, with its middle held. A reconstruction may have been missed.", "The remaining notes are on the crystal's structure and ground state.", "The ground state's two gaps alone don't show whether spin–orbit coupling has inverted the bands.", "Without spin–orbit coupling, the gap in r²SCAN+rVV10 of a compound of Pb, Bi or Po can be far wider than the real one, as it is in PbTe and Bi₂Te₃.", "With spin–orbit coupling a gap in r²SCAN+rVV10 is usually too narrow, unless the bands are inverted, so it needn't be nearer the real one than the gap without."], "caution": "Some of these results are doubtful; see the notes after them.", "structure": {"cell": {"a": 4.393, "c": 31.47}, "sites": [["Bi", "6c", 0, 0, 0.3982], ["Te", "3a", 0, 0, 0], ["Te", "6c", 0, 0, 0.2141]], "relaxed_in": "r²SCAN+rVV10", "starting_structure": "a measured one from the Crystallography Open Database", "slab": {"atoms": 45, "thickness_A": 20.6, "surface_cell": {"a": 4.39, "b": 17.59, "gamma": 82.8}}}, "values": {"surface_energy_J_per_m2": 0.34, "ionisation_energy_eV": 5.01, "electron_affinity_eV": 4.31, "ionisation_energy_hse06_eV": 5.12, "electron_affinity_hse06_eV": 4.26, "gap_at_face_eV": 0.59, "filled_surface_states_above_valence_top_eV": 0.11, "tensile_surface_stress_averaged_over_directions_N_per_m": 0.1, "outer_atoms_move_out_from_slab_middle_A": {"Te": -0.08}}, "measured": ["Measured on Bi2Te3 (R-3m): electron affinity 5.2 eV.", "Measured on Bi2Te3 (R-3m): ionisation energy 5.3 eV (photoemission threshold)."], "ground_state": {"method": "r²SCAN+rVV10", "program": "dft", "energy_above_hull_meV_per_atom": 0, "magnetic_order": "none"}, "notes_on_the_results": {"notes": ["The values leave out spin–orbit coupling, which takes the crystal's gap from 0.70 to 0.07 eV, and can move both band edges. If it inverts the bands, the real face may have states that cross the gap.", "The remaining notes are on the crystal's structure and ground state.", "Learned potentials relaxed some other structures of this formula and put them higher, and DFT didn't calculate them, so one may still be lower."]}, "run_times": {"this_property": ["The learned potential PET-OMat, first guess at the structure, which DFT may not use (5 atoms): 10 s on 4 vCPUs (AMD EPYC).", "The learned potential PET-OMat, screening and relaxations of candidate slabs, 2 runs (at most 128 atoms): 49 s (1 face) and 2.3 min (14 faces) on 16 vCPUs.", "r²SCAN+rVV10 relaxation in a fixed cell (5 atoms, 36 k-points, cell with vacuum, 2 steps): 15 s on 4 vCPUs (AMD EPYC).", "r²SCAN+rVV10 relaxation in a fixed cell, 3 runs (cell with vacuum): from 25 s (10 atoms, 36 k-points, 4 steps) to 17 min (45 atoms, 12 k-points, 4 steps) on 16 vCPUs, summing to 26 min.", "r²SCAN+rVV10 single point, 5 runs: from 7 s (5 atoms, 49 k-points, cell with vacuum) to 23 s (5 atoms, 210 k-points) on 4 vCPUs (AMD EPYC), summing to 64 s.", "r²SCAN+rVV10 single point, 3 runs (cell with vacuum): from 33 s (30 atoms, 4 k-points) to 1.9 min (45 atoms, 14 k-points) on 16 vCPUs (AMD EPYC), summing to 3.9 min.", "r²SCAN+rVV10 single point with band energies, 3 runs: from 5 s (5 atoms, 100 k-points, bands at 1 k-point) to 19 s (10 atoms, 49 k-points, bands at 16 k-points, cell with vacuum) on 4 vCPUs (AMD EPYC), summing to 30 s.", "r²SCAN+rVV10 single point with band energies (45 atoms, 14 k-points, bands at 26 k-points, cell with vacuum): 14 min on 16 vCPUs (AMD EPYC).", "HSE06 single point with band energies (5 atoms, 100 k-points, bands at 5 k-points): 51 s on 16 vCPUs (Intel Xeon).", "HSE06 single point, 2 runs (cell with vacuum): 9 s (5 atoms, 16 k-points) and 29 min (30 atoms, 4 k-points) on 16 vCPUs (AMD EPYC).", "Together these used 21 vCPU-hours.", "These runs were for 2 cuts of its faces together."]}}